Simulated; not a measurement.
{"material": "Nb₃Ge on InGaAs₂(110)", "family": "metallic compounds on III–V and II–VI semiconductors", "design": {"semiconductor": "InGaAs2", "face": "(110)", "contact": "Nb3Ge"}, "name": "Nb₃Ge on InGaAs₂(110)", "semiconductor": "InGaAs2", "semiconductor_face": "(110)", "contact": "Nb3Ge", "contact_structure": "A15", "contact_space_group": "Pm-3n", "spin": "none, so any magnetic order is left out", "terminating_element": null, "segregated_element": null, "method": "Periodic cells of alternating semiconductor and contact, each with two interfaces and its own orientation of the contact, which takes the strain. The learned potential PET-MAD chose each cell's endings and arrangement. Our DFT code then relaxed all but the semiconductor's middle in r²SCAN (PAW, 480 eV). A barrier joins r²SCAN's Fermi level to the bulk's HSE06 band edges through the electrostatic potential in that middle, with spin–orbit coupling in the valence edge. It and the interface energy are means of the cell's two interfaces. The interface energy is against the bulk semiconductor and the strained contact, whose strain energy is the learned potential's, at the chemical potentials given, which are in the middle of any range that is left free, and against the pure element for any added atoms. That with no reservoir has each cell at the potentials that favour it least, of those that the two crystals allow with the difference between the two mixed elements held as given. A relaxation has settled once its forces are under 0.12 eV/Å and the next step promises under 0.03 eV, or once they are under 0.35 eV/Å and two steps have gained under 0.03 eV.", "check_against_measurements": {"summary": "This method failed its comparison with measurements on such contacts. Against 47 published barriers of cleanly laid contacts on III–V crystals, nearly all pure metals and two on an antimony-covered face, it was 0.30 eV off (root mean square), and 0.19 eV too low on average. The difference between two contacts on one crystal was 0.22 eV off, which is worse than the 0.17 eV of predicting none, though the difference between two semiconductors under one metal did beat that. These compounds, the ordered alloys and interface energies are unchecked. So these values are this method's, and aren't known to be a real contact's.", "properties": {}}, "notes": ["with one cell, the barrier is that of the arrangement found, and another search could give a different one", "arsenic's chemical potential is against its layers as r²SCAN relaxed them, which lie much further apart than in grey arsenic", "every interface is clean and at 0 K; the search lets the outer 3 to 4 Å of each crystal mix, which for a reactive metal can take up most or all of the contact, as that may be only 11 Å thick", "the search is short and can miss the lowest arrangement, and the barriers have no image lowering or band bending", "the k-mesh is shifted to leave out the zone's centre, so states at a band's very edge aren't sampled; a negative barrier means that the Fermi level lies in the band, and its size is rough", "VASP supplied the band edges' small steps from the k-mesh to the true extrema, and the spin–orbit shift", "the two mixed elements' chemical potentials differ as the energies of formation of InAs and GaAs do, or as nearly as the contact allows", "InGaAs₂ is an ordered crystal, which stands for the alloy with equal parts"], "caution": "Some of these results are doubtful; see the notes after them.", "electron_barrier_eV": -0.12, "hole_barrier_eV": 0.64, "hse06_band_gap_eV": 0.52, "interface_energy_J_per_m2": 0.67, "interface_energy_with_no_reservoir_J_per_m2": 0.8, "values_are": "means over the cells", "cells_without_a_result": 0, "barrier_standard_error_eV": 0.14, "barrier_standard_error_is": "from the 0.14 eV by which such a contact's cells usually scatter", "chemical_potentials_against_the_elements_eV": {"In": -0.36, "Ga": -0.49, "As": -0.36, "Nb": -0.22, "Ge": -0.67}, "cells": [{"contact_face": "(110)", "contact_strains_percent": [-0.4, -1.1], "area_angstrom2": 73.8, "formula": "As39Ga18Ge12In19Nb38", "electron_barrier_eV": -0.12, "hole_barrier_eV": 0.64, "interface_energy_J_per_m2": 0.67, "rough_electron_barriers_at_the_semiconductors_upper_and_lower_faces_from_the_field_in_its_middle_eV": [-0.23, -0.01], "k_mesh": [4, 4, 1], "largest_force_eV_per_angstrom": 0.08, "relaxation_settled": true, "thickest_mixed_layer_angstrom": 0.0, "contact_atoms": 50, "contact_atoms_over_3.6_angstrom_from_the_semiconductors": 27, "structure_from_the_learned_potential": {"lattice_angstrom": [[4.154, 5.92, 0.0], [-8.308, 5.92, 0.0], [1.652, 1.039, 37.432]], "species": ["Ge", "Ge", "Ge", "Ge", "Nb", "Nb", "Nb", "Nb", "Nb", "Nb", "Nb", "Nb", "Nb", "Nb", "In", "In", "As", "As", "As", "As", "In", "Ga", "Ga", "As", "As", "Ga", "As", "As", "In", "As", "In", "In", "Ga", "Ga", "Ga", "As", "As", "As", "As", "In", "As", "In", "As", "In", "Ga", "As", "Ga", "As", "Ga", "As", "As", "In", "As", "In", "As", "In", "Ga", "As", "Ga", "As", "Ga", "As", "As", "In", "As", "In", "As", "In", "Ga", "As", "Ga", "As", "Ga", "As", "As", "As", "As", "In", "In", "In", "Ga", "Ga", "As", "Ga", "As", "As", "As", "As", "In", "As", "Nb", "Nb", "Nb", "Nb", "Ge", "Ge", "Ge", "Ge", "Nb", "Nb", "Nb", "Nb", "Nb", "Nb", "Nb", "Nb", "Nb", "Nb", "Nb", "Nb", "Ge", "Ge", "Ge", "Ge", "Nb", "Nb", "Nb", "Nb", "Nb", "Nb", "Nb", "Nb", "Nb", "Nb", "Nb", "Nb"], "cartesian_positions_angstrom": [[-1.67, 6.975, -17.218], [-1.705, 2.498, -17.175], [-5.828, 5.484, -17.117], [2.439, 3.993, -17.063], [-3.189, 9.272, -16.242], [3.961, 6.132, -16.159], [-0.133, 9.167, -15.988], [0.893, 6.239, -15.901], [-3.726, 6.322, -15.463], [-1.674, 4.731, -15.362], [0.348, 3.117, -15.344], [-5.834, 7.686, -15.311], [-6.19, 4.807, -14.315], [2.884, 4.579, -14.172], [-1.216, 7.412, -13.961], [-2.174, 2.103, -13.842], [-3.755, 8.562, -13.805], [-7.839, 6.76, -13.696], [-3.67, 4.541, -13.556], [0.355, 4.894, -13.483], [-5.894, 7.844, -12.12], [3.364, 5.329, -11.61], [-4.116, 5.865, -11.404], [-1.998, 7.196, -11.404], [1.991, 7.345, -11.294], [0.018, 5.918, -11.136], [-4.129, 10.49, -9.398], [-4.163, 4.588, -9.308], [-6.18, 8.816, -9.43], [0.059, 4.475, -9.208], [-2.051, 8.898, -9.397], [-2.091, 3.024, -9.264], [-4.16, 11.833, -7.283], [-4.153, 5.941, -7.24], [0.001, 5.937, -7.22], [-6.231, 7.277, -7.309], [-2.077, 7.303, -7.298], [2.077, 7.274, -7.258], [-4.154, 4.557, -5.193], [-2.077, 8.88, -5.193], [-4.154, 10.478, -5.193], [-6.231, 8.88, -5.193], [0.0, 4.557, -5.193], [-2.077, 2.96, -5.193], [-4.154, 5.92, -3.116], [-2.077, 7.283, -3.116], [-8.308, 5.92, -3.116], [-6.231, 7.283, -3.116], [0.0, 5.92, -3.116], [2.077, 7.283, -3.116], [-4.154, 4.557, -1.038], [-2.077, 8.88, -1.038], [-4.154, 10.478, -1.038], [-6.231, 8.88, -1.038], [0.0, 4.557, -1.038], [-2.077, 2.96, -1.038], [-4.154, 5.92, 1.038], [-2.077, 7.283, 1.038], [-8.308, 5.92, 1.038], [-6.231, 7.283, 1.038], [0.0, 5.92, 1.038], [2.077, 7.283, 1.038], [-4.154, 4.557, 3.116], [-2.077, 8.88, 3.116], [-4.154, 10.478, 3.116], [-6.231, 8.88, 3.116], [0.0, 4.557, 3.116], [-2.077, 2.96, 3.116], [-4.154, 5.92, 5.193], [-2.077, 7.283, 5.193], [-8.308, 5.92, 5.193], [-6.231, 7.283, 5.193], [0.0, 5.92, 5.193], [2.077, 7.283, 5.193], [0.008, 4.509, 7.182], [-4.119, 10.446, 7.213], [-4.191, 4.568, 7.321], [-2.123, 3.01, 7.218], [-2.055, 8.812, 7.347], [-6.193, 8.825, 7.361], [-4.031, 12.003, 9.09], [-0.077, 5.943, 9.158], [2.049, 7.177, 9.241], [-4.244, 5.91, 9.404], [-6.177, 7.409, 9.628], [-2.16, 7.28, 9.661], [0.252, 3.952, 10.646], [-4.207, 10.301, 10.809], [-2.127, 2.743, 11.366], [-4.426, 4.37, 11.422], [-1.386, 5.809, 11.953], [-5.854, 8.791, 11.973], [1.54, 5.694, 12.02], [-2.612, 8.597, 11.981], [-4.228, 6.686, 13.056], [-4.179, 10.99, 13.224], [-0.107, 7.81, 13.182], [-0.016, 3.53, 13.311], [-2.654, 4.348, 13.803], [-1.56, 10.196, 13.838], [2.532, 7.227, 13.969], [-6.786, 7.284, 13.977], [2.061, 4.308, 14.84], [-2.154, 7.232, 14.834], [-4.179, 8.775, 14.849], [-0.051, 5.729, 14.86], [-3.638, 11.727, 15.814], [0.488, 8.746, 15.704], [-4.71, 5.778, 15.67], [-0.587, 2.776, 15.851], [-6.256, 8.016, 16.693], [-2.125, 5.022, 16.663], [-2.092, 9.466, 16.653], [2.015, 6.504, 16.702], [-4.703, 10.214, 17.602], [-0.581, 7.24, 17.585], [-3.666, 7.239, 17.579], [0.492, 4.32, 17.616], [-6.271, 5.771, 18.517], [-2.114, 2.816, 18.542], [-4.177, 4.306, 18.501], [-0.051, 1.32, 18.561], [-5.76, 8.734, 19.451], [-1.591, 5.741, 19.461], [-2.643, 8.748, 19.416], [1.54, 5.804, 19.499]]}, "structure_relaxed_in_r2scan": {"lattice_angstrom": [[4.154, 5.92, 0.0], [-8.308, 5.92, 0.0], [1.636, 1.07, 37.361]], "species": ["Ge", "Ge", "Ge", "Ge", "Nb", "Nb", "Nb", "Nb", "Nb", "Nb", "Nb", "Nb", "Nb", "Nb", "In", "In", "As", "As", "As", "As", "In", "Ga", "Ga", "As", "As", "Ga", "As", "As", "In", "As", "In", "In", "Ga", "Ga", "Ga", "As", "As", "As", "As", "In", "As", "In", "As", "In", "Ga", "As", "Ga", "As", "Ga", "As", "As", "In", "As", "In", "As", "In", "Ga", "As", "Ga", "As", "Ga", "As", "As", "In", "As", "In", "As", "In", "Ga", "As", "Ga", "As", "Ga", "As", "As", "As", "As", "In", "In", "In", "Ga", "Ga", "As", "Ga", "As", "As", "As", "As", "In", "As", "Nb", "Nb", "Nb", "Nb", "Ge", "Ge", "Ge", "Ge", "Nb", "Nb", "Nb", "Nb", "Nb", "Nb", "Nb", "Nb", "Nb", "Nb", "Nb", "Nb", "Ge", "Ge", "Ge", "Ge", "Nb", "Nb", "Nb", "Nb", "Nb", "Nb", "Nb", "Nb", "Nb", "Nb", "Nb", "Nb"], "cartesian_positions_angstrom": [[-1.684, 6.953, -17.209], [-1.68, 2.452, -17.156], [-5.812, 5.454, -17.148], [2.443, 3.962, -17.106], [-3.192, 9.261, -16.222], [3.998, 6.058, -16.185], [-0.16, 9.171, -16.022], [0.945, 6.169, -15.902], [-3.735, 6.288, -15.424], [-1.668, 4.712, -15.333], [0.372, 3.092, -15.312], [-5.816, 7.651, -15.353], [-6.112, 4.832, -14.347], [2.812, 4.549, -14.177], [-1.222, 7.445, -14.012], [-2.178, 2.066, -13.903], [-3.806, 8.574, -13.782], [-7.823, 6.714, -13.724], [-3.645, 4.473, -13.526], [0.315, 4.9, -13.456], [-5.928, 7.757, -12.057], [3.292, 5.332, -11.602], [-4.081, 5.85, -11.437], [-1.97, 7.196, -11.436], [1.971, 7.38, -11.326], [0.023, 5.914, -11.126], [-4.142, 10.509, -9.394], [-4.163, 4.598, -9.299], [-6.19, 8.817, -9.423], [0.05, 4.475, -9.185], [-2.063, 8.906, -9.43], [-2.101, 3.021, -9.267], [-4.157, 11.833, -7.285], [-4.154, 5.945, -7.241], [-0.01, 5.945, -7.223], [-6.231, 7.279, -7.289], [-2.082, 7.32, -7.309], [2.076, 7.274, -7.256], [-4.154, 4.557, -5.193], [-2.077, 8.88, -5.193], [-4.154, 10.478, -5.193], [-6.231, 8.88, -5.193], [0.0, 4.557, -5.193], [-2.077, 2.96, -5.193], [-4.154, 5.92, -3.116], [-2.077, 7.283, -3.116], [-8.308, 5.92, -3.116], [-6.231, 7.283, -3.116], [0.0, 5.92, -3.116], [2.077, 7.283, -3.116], [-4.154, 4.557, -1.038], [-2.077, 8.88, -1.038], [-4.154, 10.478, -1.038], [-6.231, 8.88, -1.038], [0.0, 4.557, -1.038], [-2.077, 2.96, -1.038], [-4.154, 5.92, 1.038], [-2.077, 7.283, 1.038], [-8.308, 5.92, 1.038], [-6.231, 7.283, 1.038], [0.0, 5.92, 1.038], [2.077, 7.283, 1.038], [-4.154, 4.557, 3.116], [-2.077, 8.88, 3.116], [-4.154, 10.478, 3.116], [-6.231, 8.88, 3.116], [0.0, 4.557, 3.116], [-2.077, 2.96, 3.116], [-4.154, 5.92, 5.193], [-2.077, 7.283, 5.193], [-8.308, 5.92, 5.193], [-6.231, 7.283, 5.193], [0.0, 5.92, 5.193], [2.077, 7.283, 5.193], [0.009, 4.534, 7.209], [-4.122, 10.442, 7.195], [-4.191, 4.567, 7.288], [-2.116, 3.014, 7.228], [-2.055, 8.808, 7.354], [-6.203, 8.822, 7.381], [-4.034, 11.996, 9.09], [-0.099, 5.946, 9.226], [2.034, 7.164, 9.215], [-4.198, 5.898, 9.387], [-6.162, 7.366, 9.609], [-2.171, 7.328, 9.632], [0.242, 3.867, 10.58], [-4.2, 10.269, 10.746], [-2.138, 2.748, 11.325], [-4.4, 4.359, 11.391], [-1.376, 5.816, 11.917], [-5.835, 8.768, 11.97], [1.5, 5.675, 11.987], [-2.621, 8.623, 11.965], [-4.236, 6.691, 13.002], [-4.208, 10.989, 13.133], [-0.111, 7.814, 13.152], [0.002, 3.572, 13.264], [-2.634, 4.324, 13.777], [-1.551, 10.185, 13.841], [2.525, 7.244, 13.924], [-6.789, 7.3, 13.944], [2.06, 4.321, 14.817], [-2.161, 7.216, 14.776], [-4.156, 8.776, 14.794], [-0.059, 5.75, 14.822], [-3.624, 11.717, 15.713], [0.489, 8.76, 15.664], [-4.711, 5.797, 15.61], [-0.58, 2.794, 15.779], [-6.264, 8.017, 16.651], [-2.125, 5.009, 16.612], [-2.092, 9.478, 16.597], [2.017, 6.513, 16.656], [-4.704, 10.209, 17.535], [-0.59, 7.239, 17.539], [-3.656, 7.245, 17.525], [0.502, 4.311, 17.562], [-6.264, 5.776, 18.451], [-2.119, 2.817, 18.493], [-4.18, 4.301, 18.438], [-0.044, 1.315, 18.498], [-5.751, 8.741, 19.384], [-1.588, 5.758, 19.394], [-2.652, 8.749, 19.327], [1.527, 5.821, 19.444]]}}], "notes_on_the_results": {"notes": ["at electron barriers under 0.17 eV the Fermi level is inside r²SCAN's own conduction band, whose electrons may hold the barrier up", "the search could add or remove atoms at the chemical potentials given, as if from a reservoir, and the interface energy includes what that gained; had the two crystals been their only source, with pure elements left over or the alloy's proportions shifted, the same cells would give 0.80 J/m², or less if those elements reacted in turn", "the calculated gap is 0.2 to 0.4 eV narrower than the measured one"]}, "run_times": ["structure search with the learned potential PET-MAD (126 atoms): 515 s on 16 vCPUs (Intel Xeon).", "r²SCAN relaxation in our DFT code (126 atoms): 262 s on 16 vCPUs (AMD EPYC).", "r²SCAN single point in our DFT code (126 atoms): 1,420 s on 16 vCPUs (AMD EPYC)."]}